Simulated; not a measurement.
{"formula": "CsK2PtO2", "space_group": "Pnnm", "property": "electric field gradients and quadrupole couplings", "method": {"name": "r²SCAN+rVV10", "program": "dft", "known_error": "In our tests on 74 crystals, none a known magnet or with a U, 83 quadrupole couplings lay typically 10% from the measured ones, but small ones can be far off, and in four salts with nearly degenerate d orbitals Fe's Mössbauer splittings were mostly 1.6 to 3 times too large."}, "notes": ["The gradients are for atoms at rest. Vzz is the tensor's principal value of largest size. A coupling is the size of eQVzz/h, for the isotope's tabulated quadrupole moment Q (Stone, IAEA, INDC(NDS)-0833, 2021).", "Spin–orbit coupling is left out, which can move the gradients at and beside Pt. In our tests it moved some heavy elements' by next to nothing, and Bi's in Bi₂Se₃ by over half.", "The gradients are those of the magnetic state, whose order, uneven filling of the orbitals or slight distortion can give a site a gradient or an asymmetry that the structure's symmetry forbids. Where it makes a site's atoms differ, the largest is given. An NQR line leaves out the hyperfine field of that order, which would split it.", "The remaining notes are on the crystal's structure and ground state.", "Without a U, the gap in r²SCAN+rVV10 of a compound with moments on an open d shell can be several times too narrow.", "The magnetic orders were compared without spin–orbit coupling, which is strong on Pt, and can change which is lowest.", "r²SCAN+rVV10 can choose the wrong magnetic order, or give one to a crystal that really has none."], "caution": "The crystal's structure or ground state is in some doubt; see the notes after the results.", "values": {"sites": {"Cs": {"Vzz_1e21_V_per_m2": 16.6, "asymmetry": 0.24, "isotope": "133Cs", "quadrupole_coupling_size_MHz": 1.38, "highest_NQR_line_MHz": 0.293}, "K": {"Vzz_1e21_V_per_m2": 3.59, "asymmetry": 0.24, "Vzz_axis": "at 84° to its shortest bond (to O)", "isotope": "39K", "quadrupole_coupling_size_MHz": 5.23, "highest_NQR_line_MHz": 2.64}, "Pt": {"Vzz_1e21_V_per_m2": null}, "O": {"Vzz_1e21_V_per_m2": -8.8, "asymmetry": 0.09, "isotope": "17O", "quadrupole_coupling_size_MHz": 5.45, "highest_NQR_line_MHz": 1.63}}}, "structure": {"cell": {"a": 6, "b": 10.137, "c": 4.652}, "sites": [["Cs", "2a", 0, 0, 0], ["K", "4g", 0.4215, 0.2264, 0], ["Pt", "2c", 0, 0.5, 0], ["O", "4g", 0.2264, 0.636, 0]], "relaxed_in": "r²SCAN+rVV10", "starting_structure": "a calculated one from the Open Quantum Materials Database"}, "ground_state": {"method": "r²SCAN+rVV10", "program": "dft", "energy_above_hull_meV_per_atom": 2, "magnetic_order": "ferromagnetic", "kind_of_order_is_decided_in_this_method": false}, "notes_on_the_results": {"notes": ["In 10²¹ V/m², Vzz comes out as +54.1 (asymmetry 0.62) at Pt. That isn't given as a value, since it's what is left of large parts that cancel, on which our codes have disagreed.", "The remaining notes are on the crystal's structure and ground state.", "The magnetic order is undecided, since the lowest states are too close to rank with confidence."]}, "run_times": {"this_property": ["r²SCAN+rVV10 single point with electric field gradients (12 atoms, 140 k-points, spin-polarised): 23 s on 16 vCPUs (Intel Xeon)."]}}